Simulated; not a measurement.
{"formula": "NaMnInBr4", "space_group": "P2_1/m", "property": "magnetic ground state among collinear orders", "method": {"name": "r²SCAN+U+rVV10 (U = 1.7 eV on Mn)", "program": "dft", "known_error": "On oxides and halides with a U in our tests, it told rightly whether a magnet has a net moment or is an antiferromagnet in 158 of 184, missed measured ordered moments by 0.3 μB on average, and gave an order to 10 of 11 that really have none. Its competing phases and elements may have used any of our builds. Put on one zero, their energies agreed within 0.13 meV per atom in nine of ten, but about one magnetic run in fifty ended in another state."}, "notes": ["The moments are spins alone, and a site's is that within a sphere whose radius is about 0.4 of its atom's shortest bond.", "In our tests on five chlorides and bromides, the gap in r²SCAN with a U was up to 1.5 eV too narrow."], "caution": "Some of these results are doubtful; see the notes after them.", "structure": {"cell": {"a": 7.051, "b": 7.345, "c": 8.708, "beta": 107.26}, "sites": [["Na", "2e", 0.2243, 0.25, 0.0605], ["Mn", "2e", 0.7666, 0.25, 0.1799], ["In", "2e", 0.229, 0.25, 0.5551], ["Br", "2e", 0.5364, 0.25, 0.9007], ["Br", "2e", 0.5729, 0.25, 0.3769], ["Br", "4f", -0.0117, 0.0076, 0.774]], "relaxed_in": "r²SCAN+U+rVV10 (U = 1.7 eV on Mn)", "starting_structure": "a calculated one from the Alexandria database"}, "values": {"magnetic_order": "antiferromagnetic", "kind_of_order_is_decided_in_this_method": true, "net_moment_μB_per_formula_unit": 0.0, "site_moments_μB": {"Mn": [4.39, -4.39]}, "list_of_orders": [{"order": "the ground state's order (spins opposed in all of the Mn–Mn pairs at 5.52 Å, none at 6.35 Å, none at 6.67 Å and all at 7.05 Å)", "energy_meV_per_magnetic_atom": -1.3}, {"order": "spins opposed in half of the Mn–Mn pairs at 5.52 Å, half at 6.35 Å, half at 6.67 Å and all at 7.05 Å", "energy_meV_per_magnetic_atom": -1.3}, {"order": "spins opposed in all of the Mn–Mn pairs at 5.52 Å, none at 6.35 Å, all at 6.67 Å and all at 7.05 Å", "energy_meV_per_magnetic_atom": -1.2}, {"order": "spins opposed in half of the Mn–Mn pairs at 5.52 Å, half at 6.35 Å, half at 6.67 Å and none at 7.05 Å", "energy_meV_per_magnetic_atom": -1.1}, {"order": "parallel spins", "energy_meV_per_magnetic_atom": 0}]}, "ground_state": {"method": "r²SCAN+U+rVV10", "program": "dft", "energy_above_hull_meV_per_atom": 75}, "notes_on_the_results": {"notes": ["By their coarse meshes of k-points, the list's energies can be several meV off.", "Spins are opposed in all of the Mn–Mn pairs at 5.52 Å and in none at 6.35 Å. The spins form (100) layers 3.1 to 3.6 Å apart, two up and two down.", "This is the lowest state found from ten collinear starts. The list's distances and energies, per Mn, are from rougher runs with fewer k-points, on the structure relaxed from parallel spins. With the full k-points, and relaxed only where that promised a gain, this state lies 1.3 meV per Mn below parallel spins. Relaxing this order promised next to no gain, so its structure is the one to which the parallel start relaxed. The list leaves out further states, from −0.9 up."]}}